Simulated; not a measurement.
{"formula": "Cs3RuO3", "space_group": "Cmcm", "property": "electric field gradients and quadrupole couplings", "method": {"name": "r²SCAN+rVV10", "program": "dft", "known_error": "In our tests on 74 crystals, none a known magnet or with a U, 83 quadrupole couplings lay typically 10% from the measured ones, but small ones can be far off, and in four salts with nearly degenerate d orbitals Fe's Mössbauer splittings were mostly 1.6 to 3 times too large."}, "notes": ["The gradients are for atoms at rest. Vzz is the tensor's principal value of largest size. A coupling is the size of eQVzz/h, for the isotope's tabulated quadrupole moment Q (Stone, IAEA, INDC(NDS)-0833, 2021). A site's number counts its element's sites in the structure's order.", "The gradients are those of the magnetic state, whose order, uneven filling of the orbitals or slight distortion can give a site a gradient or an asymmetry that the structure's symmetry forbids. Where it makes a site's atoms differ, the largest is given. An NQR line leaves out the hyperfine field of that order, which would split it.", "The remaining notes are on the crystal's structure and ground state.", "Without a U, the gap in r²SCAN+rVV10 of a compound with moments on an open d shell can be several times too narrow.", "r²SCAN+rVV10 can choose the wrong magnetic order, or give one to a crystal that really has none."], "caution": "Some of these results are doubtful; see the notes after them.", "values": {"sites": {"Cs1": {"Vzz_1e21_V_per_m2": -11.3, "asymmetry": 0.13, "isotope": "133Cs", "quadrupole_coupling_size_MHz": 0.938, "highest_NQR_line_MHz": 0.201}, "Cs2": {"Vzz_1e21_V_per_m2": 9.52, "asymmetry": 0.15, "isotope": "133Cs", "quadrupole_coupling_size_MHz": 0.79, "highest_NQR_line_MHz": 0.169}, "Ru": {"Vzz_1e21_V_per_m2": -19.2, "asymmetry": 0.41, "isotope": "101Ru", "quadrupole_coupling_size_MHz": 214, "highest_NQR_line_MHz": 62.2}, "O1": {"Vzz_1e21_V_per_m2": -9.89, "asymmetry": 0.66, "Vzz_axis": "along c", "isotope": "17O", "quadrupole_coupling_size_MHz": 6.12, "highest_NQR_line_MHz": 1.71}, "O2": {"Vzz_1e21_V_per_m2": 4.95, "asymmetry": 0.98, "isotope": "17O", "quadrupole_coupling_size_MHz": 3.06, "highest_NQR_line_MHz": 0.812}}}, "structure": {"cell": {"a": 9.69, "b": 11.914, "c": 6.077}, "sites": [["Cs", "4c", 0, 0.1097, 0.25], ["Cs", "8g", 0.1984, 0.3882, 0.25], ["Ru", "4c", 0, 0.7047, 0.25], ["O", "4c", 0, 0.8617, 0.25], ["O", "8g", 0.1708, 0.6443, 0.25]], "relaxed_in": "r²SCAN+rVV10", "starting_structure": "a calculated one from the Alexandria database"}, "ground_state": {"method": "r²SCAN+rVV10", "program": "dft", "energy_above_hull_meV_per_atom": 0, "magnetic_order": "antiferromagnetic"}, "notes_on_the_results": {"notes": ["By Löwdin's projections, O1's p orbital along the axis of Vzz holds 1.78 electrons, and the two across it 1.53 each on average; O2's p orbital along the axis of Vzz holds 1.51 electrons, and the two across it 1.65 each on average. These counts move charge from anions to cations, so they compare only between sites with like neighbours, and to about 0.03 electron. In our tests such counts followed large changes of a gradient, but not always those of about 10%.", "Where the asymmetry is near 1, Vzz's sign and axis say little.", "The remaining notes are on the crystal's structure and ground state.", "The crystal's relaxation began in space group P2_1/m with 14 atoms in the primitive cell, and ended within 0.03 Å of the higher symmetry of space group Cmcm.", "An estimate puts this formula's other structure higher. It rests on a stored DFT result in the DFT code's r²SCAN, shifted by a fit to the scale of the DFT code's r²SCAN+rVV10. Only the shift depends on a structure that a learned potential relaxed.", "The ground state leaves out spin–orbit coupling, which is strong on Ru, and can change or remove the moments, and with them the order and any gap."]}, "run_times": {"this_property": ["r²SCAN+rVV10 single point with electric field gradients (28 atoms, 60 k-points, spin-polarised): 83 s on 16 vCPUs (Intel Xeon).", "r²SCAN+rVV10 single point (28 atoms, 60 k-points, spin-polarised): 93 s on 16 vCPUs (Intel Xeon).", "Together these used 47 vCPU-minutes."]}}